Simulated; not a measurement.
{"formula": "Na2Ti2As2O", "space_group": "I4/mmm", "property": "the elastic constants, and the bulk, shear and Young's moduli, in a hybrid", "method": {"name": "small strains in a hybrid, starting from the crystal as relaxed in HSEsol", "program": "dft", "run_in": "HSEsol", "in_general": "The crystal is strained slightly along each independent direction, in the hybrid that relaxed it and its own magnetic order. Each cell's atoms are relaxed on a coarse k-mesh, and r²SCAN's change of stress on a fine one corrects for that, except in a magnetic or correlated insulator, or where a strain nearly closes r²SCAN's gap. The moduli are Hill's means at 0 K. The DFT code relaxes the crystal and each strained cell's atoms, and gives the stresses. Our own scripts combine them and fit the constants."}, "caution": "Some of these results are doubtful; see the notes after them.", "values": {"bulk_modulus_in_GPa": null, "shear_modulus_in_GPa": null, "Young's_modulus_in_GPa": null}, "structure": {"cell": {"a": 4.022, "c": 15.155}, "sites": [["Na", "4e", 0, 0, 0.182], ["Ti", "4c", 0, 0.5, 0], ["As", "4e", 0, 0, 0.3827], ["O", "2a", 0, 0, 0]], "relaxed_in": "HSEsol", "starting_structure": "a calculated one from the Materials Project"}, "notes_on_the_results": {"notes": ["There are no reliable elastic constants in HSEsol. A strained cell lies 0.4 meV per atom lower than it would if its stress were linear in the strain, so the stresses give no reliable elastic constants. That can happen where a strain lets an open shell's orbitals or spins settle into another state, or where the crystal is near an instability.", "A linear fit to the stresses all the same gives, in GPa, C₁₁ = 152, C₁₂ = 93.3, C₁₃ = 24.4, C₃₃ = 86.7, C₄₄ = 29.3, C₆₆ = 80.5 (atoms relaxed under strains of about 1%, x along a and y in the plane of a and b, averaged over magnetic domains). Hill's mean of those gives a bulk modulus of 68.8 GPa and a shear modulus of 40.5 GPa. These numbers may be far off, and don't count as results."]}, "run_times": {"this_calculation": ["HSEsol relaxation in a fixed cell for the elastic constants, 9 runs (28 atoms, 18 k-points, spin-polarised): from 10 min (2 steps) to 85 min (7 steps) on 32 vCPUs, summing to 5.3 h."]}}